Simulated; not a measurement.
{"formula": "LiMoS2", "space_group": "P-1", "property": "Seebeck coefficient against doping and temperature", "of": {"carriers": "electrons"}, "method": {"name": "Boltzmann equation at a constant relaxation time, on r²SCAN's bands with spin–orbit coupling", "program": "The DFT code and BoltzTraP2 26.3.1", "known_error": "In our only tests with gaps over 1 eV in r²SCAN, on three oxides and TiCoSb, whose gaps reach 2.2 eV, it fell short of all 14 measured coefficients, typically by a third."}, "notes": ["BoltzTraP2 interpolated the bands from 381 k-points that symmetry leaves distinct, and misses further points near the edges by about 1 meV.", "Each mass is that of one parabolic band with as many electrons and the same conductivity or Seebeck coefficient. Those are of the electrons alone, and count the undoped crystal's own among them.", "The values without an axis are for grains of all orientations side by side. In so low a symmetry the axes are the conductivity's principal ones, which are found anew at each doping and temperature.", "While one sign of carrier conducts, the coefficient depends on how the relaxation time changes with energy, and not on its length. The second set of values has scattering in proportion to the density of states, which in doped crystals missed measurements by more, nearly always falling short, and sometimes had the wrong sign.", "The highest power factor is sought among the dopings of 10¹⁷ to 10²¹ per cm³ that give the coefficient the carriers' own sign, and leave the Fermi level within 0.5 eV of the gap.", "Doping only moves the Fermi level in the static crystal's bands, which is crude at 10²¹ per cm³. Phonon drag and polarons are left out, and whether the crystal can be so doped or so heated isn't calculated.", "The remaining notes are on the crystal's structure and ground state.", "The gap in r²SCAN is typically 20 to 30% too narrow, by our tests."], "caution": "Some of these results are doubtful; see the notes after them.", "structure": {"cell": {"a": 6.261, "b": 6.646, "c": 6.774, "alpha": 61.05, "beta": 89.86, "gamma": 89.76}, "sites": [["Li", "2i", 0.0093, 0.4816, 0.2904], ["Li", "2i", 0.0209, 0.9903, 0.2596], ["Mo", "2i", 0.4965, 0.942, 0.808], ["Mo", "2i", 0.4999, 0.508, 0.7911], ["S", "2i", 0.2272, 0.6558, 0.931], ["S", "2i", 0.2545, 0.1817, 0.8958], ["S", "2i", 0.2804, 0.1535, 0.4294], ["S", "2i", 0.3, 0.678, 0.4091]], "relaxed_in": "r²SCAN", "starting_structure": "a calculated one from the Materials Project"}, "values": {"net_doping_per_cm3": [1e+18, 1e+19, 1e+20, 1e+21], "seebeck_coefficient_microvolt_per_K": {"300 K": [-638, -441, -248, -90], "600 K": [-724, -526, -329, -142], "900 K": [-529, -563, -371, -176]}, "seebeck_coefficient_with_scattering_by_density_of_states_microvolt_per_K": {"300 K": [-573, -375, -185, -25], "600 K": [-661, -463, -266, -81], "900 K": [-552, -511, -317, -125]}, "seebeck_coefficient_by_axis_microvolt_per_K": {"best conducting": {"300 K": [-637, -439, -246, -88], "600 K": [-721, -522, -325, -136], "900 K": [-525, -557, -364, -168]}, "second": {"300 K": [-643, -445, -252, -93], "600 K": [-729, -531, -333, -145], "900 K": [-538, -566, -375, -181]}, "third": {"300 K": [-638, -440, -246, -94], "600 K": [-740, -542, -346, -166], "900 K": [-525, -590, -400, -209]}}, "conductivity_over_relaxation_time_1e18_per_ohm_m_s": {"300 K": [0.023, 0.23, 2.3, 18], "600 K": [0.016, 0.16, 1.6, 13], "900 K": [0.02, 0.12, 1.1, 9.7]}, "conductivity_over_relaxation_time_by_axis_1e18_per_ohm_m_s": {"best conducting": {"300 K": [0.046, 0.46, 4.5, 35], "600 K": [0.032, 0.32, 3.1, 25], "900 K": [0.037, 0.22, 2.1, 18]}, "second": {"300 K": [0.018, 0.18, 1.8, 15], "600 K": [0.013, 0.13, 1.3, 11], "900 K": [0.016, 0.094, 0.92, 8.0]}, "third": {"300 K": [0.0062, 0.062, 0.61, 4.6], "600 K": [0.0045, 0.045, 0.44, 3.8], "900 K": [0.0062, 0.035, 0.35, 3.1]}}, "undoped_seebeck_coefficient_microvolt_per_K": {"600 K": -553, "900 K": -300}, "undoped_seebeck_coefficient_with_scattering_by_density_of_states_microvolt_per_K": {"600 K": -756, "900 K": -406}, "undoped_seebeck_coefficient_by_axis_microvolt_per_K": {"best conducting": {"600 K": -549, "900 K": -260}, "second": {"600 K": -601, "900 K": -398}, "third": {"600 K": -445, "900 K": -298}}, "undoped_conductivity_over_relaxation_time_1e18_per_ohm_m_s": {"600 K": 0.00025, "900 K": 0.014}, "undoped_conductivity_over_relaxation_time_by_axis_1e18_per_ohm_m_s": {"best conducting": {"600 K": 0.00047, "900 K": 0.027}, "second": {"600 K": 0.0002, "900 K": 0.011}, "third": {"600 K": 7.6e-05, "900 K": 0.0046}}, "undoped_carriers_of_each_sign_per_cm3": {"600 K": 1.1e+16, "900 K": 8.8e+17}, "fermi_level_above_the_conduction_band_bottom_eV": {"300 K": [-0.13, -0.07, 0.0, 0.1], "600 K": [-0.32, -0.2, -0.08, 0.06], "900 K": [-0.51, -0.36, -0.18, 0.01]}, "conductivity_mass_in_electron_masses": {"300 K": [1.2, 1.2, 1.2, 1.5], "600 K": [1.7, 1.7, 1.8, 2.1], "900 K": [2.5, 2.5, 2.5, 2.9]}, "seebeck_mass_in_electron_masses": {"300 K": [3.1, 3.1, 3.1, 3.2], "600 K": [3.0, 3.0, 3.0, 2.8], "900 K": [2.8, 2.8, 2.8, 2.6]}, "highest_power_factor_over_relaxation_time_1e10_W_per_m_K2_s": {"300 K": 18, "600 K": 28, "900 K": 30}, "doping_at_that_power_factor_per_cm3": {"300 K": 4e+20, "600 K": 6e+20, "900 K": 8e+20}, "seebeck_coefficient_at_that_power_factor_microvolt_per_K": {"300 K": -147, "600 K": -180, "900 K": -192}, "gap_of_these_bands_eV": 1.15}, "ground_state": {"method": "r²SCAN", "program": "dft", "energy_above_hull_meV_per_atom": 12, "magnetic_order": "none"}, "notes_on_the_results": {"notes": ["The undoped crystal's own electrons and holes change the coefficient by 10 μV/K or more up to 10¹⁸ per cm³ at 900 K, and the second set's often at heavier doping and lower temperature too. Those values hang on the gap, and on giving electrons and holes the same relaxation time. r²SCAN usually makes a gap too narrow. HSE06 gives these bands a gap of 1.59 eV.", "The bands have a gap of 1.15 eV, against a gap of 1.17 eV without spin–orbit coupling.", "Within 0.3 eV of their bottom, the conduction bands have minima at the zone-boundary point k = (0.5, 0.5, 0.5) (one valley), at the zone-boundary point k = (0.5, 0, 0) (one valley, 0.01 eV higher), at the zone-boundary point k = (0, 0.5, 0) (one valley, 0.02 eV higher), at the zone-boundary point k = (0.5, 0, 0.5) (one valley, 0.10 eV higher) and further off at other points. Here k is in the reciprocal axes of the conventional cell. Valleys with a barrier of under 15 meV between them count as one.", "The undoped values hang on the gap, and the coefficient above all on the assumption that electrons and holes have the same relaxation time. At 600 K they hold only for a perfect crystal, since a real one's defects can outnumber so few carriers. At 600 K the coefficient can be tens of μV/K off, since the sums count no state over 18 kT from the Fermi level. At 300 K the gap is too wide for the sums to give them."]}, "run_times": {"this_property": ["r²SCAN+SOC single point with band energies, 4 runs (16 atoms, 48 k-points): from 16 s (bands at 20 k-points) to 49 s (bands at 152 k-points) on 16 vCPUs (AMD EPYC), summing to 2.3 min.", "BoltzTraP2, band interpolation and Boltzmann transport (16 atoms, 14 bands, 381 irreducible k-points): 11 s on 4 vCPUs (Intel Xeon).", "BoltzTraP2, band interpolation and search for valleys (16 atoms, 14 bands, 381 irreducible k-points): 6 s on 4 vCPUs (Intel Xeon).", "Together these used 37 vCPU-minutes."]}}